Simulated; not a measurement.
{"step": "RuCp2* + O* → Ru(cyclo[CCHCHCHCH])(Cp)* + OH*", "covered_by": "O*, 16 in the cell, or 10.1 a nm²", "abbreviations": {"Cp": "cyclopentadienyl, C5H5"}, "face": "Ru(0001)", "about": "Part of a network of reactions for the thermal atomic layer deposition of Ru on itself. The slab was cut from the crystal at rev-vdW-DF2's lattice (a = 2.711, c = 4.276 Å), and is 6.4 Å thick, with its lowest 50% of atoms held. In rev-vdW-DF2's tests of this slab with Cl, CO and an adatom, a finer k-mesh than the energies' moved an energy of adsorption by up to 0.01 eV (0.5%), a wider cell (where the site was the same) by 0.01 eV (0.6%), and more held layers by 0.07 eV (3.3%), where the percentages are of those energies' mean size.", "method": "Plane-wave PAW DFT in our DFT code. rev-vdW-DF2 made the structures and vibrations, from starts that learned potentials proposed, and r²SCAN+rVV10, optB88-vdW and RPBE are single points on those structures. optB88-vdW is close kin to rev-vdW-DF2, so their agreement shows little. RPBE has no dispersion, so it binds large fragments too weakly, to the slab and to each other. A star marks what is adsorbed. Energies are electronic, with no zero-point energy unless they say so. PET-MAD ran with D3 dispersion. The slab is Ru100, with its lowest 50 atoms held, in a cell of 1.59 nm² by 25 Å, with a dipole correction. Its k-mesh is 2×2 shifted for structures and 3×3 shifted for energies, which are extrapolated from a Gaussian smearing of 0.2 eV. Each energy had a search for lower electronic states. rev-vdW-DF2's also tested for a magnet, and the other methods have spin only where it found one. In a bond or a structure the slab's atoms are marked (s) and the layer's (l), and z is from the slab's highest atom under the layer alone. Atoms count as bonded within 1.22 times the sum of their covalent radii plus 0.1 Å, and hollows of different stacking aren't told apart. Wavenumbers are with the slab held still, so by the reduced mass the stretch of a bond to one of its atoms is too low, by up to about half where that atom is much the lighter. The layer is held still too, so the stretch of a heavy atom's bond to one of its light atoms can be several times too low. The layer's copies are spectators, and whatever the equation names is added to them. Every structure has that same count, which stay whole on the slab but are arranged anew, and its energy is taken against the layer alone, as its own search arranged it, which needn't be the lowest way. What is added can squeeze the spectators into the rest of a small cell, which can cost more than on a wide face at this coverage. Only a metal atom that is added, bare or in a complex, may bond to spectators, and not if one of its ligands is their like. Any other bond to one counts as another species, and so as another step. Whether such a layer would form, or last at a process's temperature, isn't tested here. Each reactant and product is at its lowest found, in a cell of its own with the whole layer. But RuCp2* was sought by landing the free molecule, so a lower form may lie behind a barrier. A path may pass through such a form, and the values still count from the given one.", "the_layer_alone_in_rev-vdW-DF2": {"copies_by_their_bonds": {"O to 3 Ru": 16}}, "search": "The learned potential PET-MAD began 18 scans and 40 guesses with the bonds half made, tried tops in 80 further arrangements of the spectators, and refined the lowest. A further search put DFT's top on the clean face among the spectators. DFT tried only the lowest few paths, and a lower one may exist. Moves between sites, of the spectators too, are taken to be faster than the step.", "known_errors": ["Against 15 barriers of small molecules on Ru, Rh, Ir and NiAl, derived from measurements (three are those of functionals that match molecular beams, one of them RPBE), the mean absolute error was 0.41 eV (46% of the mean size) in rev-vdW-DF2, 0.50 (55%) in r²SCAN+rVV10, 0.35 (39%) in optB88-vdW and 0.16 (18%) in RPBE. On average rev-vdW-DF2 put the 7 from the gas 0.56 eV (77%) too low, the 5 splittings on the surface 0.29 eV (31%) too low and the 3 recombinations 0.28 eV (22%) too high. In rev-vdW-DF2, 29 differences between them of over 0.2 eV (0.87 on average) were 58% off, and 86% had the right sign. So rev-vdW-DF2 missed our pass mark (0.2 eV and 25%, with differences under 50% off and 85% right in sign). RPBE met it. Trends between faces are barely tested. No measured case had a halogen, a precursor or a large ligand, or was on Mo or a silicide.", "In all 26 whole reactions that were checked against tabulated enthalpies (of metal halides, carbonyls and RuO₄), all four methods put the way from the gaseous precursor to the film too far uphill, by a mean 1.6 to 1.9 eV a molecule (47% to 57% of the mean size). Their spread doesn't show this error, and how it's shared among the steps is unknown.", "That check is of clean faces. Among spectators only two values were checked, water's binding among O on Ru and CO's barrier to burning among O on Rh (with 0.44 of a layer, against the measured 0.5), and the mean absolute error was 0.18 eV (20% of the mean size) in rev-vdW-DF2, 0.33 (37%) in r²SCAN+rVV10, 0.18 (21%) in optB88-vdW and 0.27 (30%) in RPBE. These are too few for a pass.", "A lower arrangement may exist. A fragment that is no step's reactant has seldom had such a start.", "Of 161 random states and tops on covered faces, a search twice as long from another seed found one lower by over 0.1 eV for 29 (18%), by 1.12 eV at most, and only a higher one for 25. It found one for 1 of the 2 that had none.", "In 14 random cases with no spin in the narrower cells, VASP's r²SCAN+rVV10 gave the saddles' heights over their two ends within 0.008 eV of this program's on average (1.0% of their mean size), and 0.04 eV at worst."], "outcome": "The top is a saddle that was converged on DFT's forces, with a negative curvature along its mode. DFT relaxations from its two sides gave the structures before and after it. Those could stop at 0.05 eV/Å, so either may be a shelf and no true minimum.", "top_above_the_reactants_eV": {"covered": {"rev-vdW-DF2": 1.4, "r²SCAN+rVV10": 1.47, "optB88-vdW": 1.37, "RPBE": 1.96, "range": "0.59 eV, 38% of their mean size (0.10 eV without RPBE)"}, "clean": {"rev-vdW-DF2": 0.83, "r²SCAN+rVV10": 0.93, "optB88-vdW": 0.83, "RPBE": 0.81}}, "rise_of_the_top_from_the_clean_face_eV": {"rev-vdW-DF2": 1.46, "r²SCAN+rVV10": 1.49, "optB88-vdW": 1.25, "RPBE": 1.85, "range": "0.60 eV, 40% of their mean size (0.24 eV without RPBE)", "signs": "agree"}, "rates": {"about": "By transition-state theory, at kT/h over the highest in free energy of the top and the two sides, with no tunnelling, diffusion or count of equivalent paths. Where two fragments meet, a constant is per site, and is to be multiplied by both coverages. The adsorbate's atoms vibrate harmonically on a rigid slab, with imaginary modes and those under 50 cm⁻¹ raised to that, which understates the entropy of what is loosely bound. They leave out the layer's own vibrations and the entropy of its arrangements. The products apart have no energy here, so no rise to them is counted.", "°C": [200, 300, 400], "forward": {"rev-vdW-DF2_zero_point_change_to_the_top_eV": -0.13, "rev-vdW-DF2_prefactor_over_the_top_at_300_°C_per_s": "1.7e+12", "log10_rate_constant_per_s": {"rev-vdW-DF2": [-1.4, 1.0, 2.7], "r²SCAN+rVV10": [-2.1, 0.4, 2.2], "optB88-vdW": [-1.0, 1.3, 3.0], "RPBE": [-7.3, -3.8, -1.4], "range": [6.3, 5.1, 4.4], "range_without_RPBE": [1.1, 0.9, 0.8]}}}, "in_rev-vdW-DF2": {"apart": {"RuCp2*": "C to 1 Ru", "O*": "O to 3 Ru"}, "along_the_path": {"before": {"eV_against_the_top_on_the_structures_mesh": -0.7, "parting_C20–H21_Å": 1.12, "forming_H21–O22_Å": 2.31, "bonded": "C to 1 Ru; O to 3 Ru; Ru to a spectator's O"}, "top": {"eV_against_the_top_on_the_structures_mesh": 0.0, "parting_C20–H21_Å": 1.34, "forming_H21–O22_Å": 1.38, "bonded": "C to 1 Ru; O to 2 Ru; Ru to a spectator's O"}, "after": {"eV_against_the_top_on_the_structures_mesh": -0.85, "parting_C20–H21_Å": 3.34, "forming_H21–O22_Å": 0.98, "bonded": "C to 1 Ru; O to 3 Ru"}}, "at_the_top": {"bonds_to_the_slab_Å": {"C20–Ru(s)": [2.12], "O22–Ru(s)": [2.03, 2.03]}, "own_bonds_Å": {"Ru1–C2": 2.2, "Ru1–C4": 2.13, "C2–C4": 1.44, "Ru1–C6": 2.2, "C4–C6": 1.44, "Ru1–C8": 2.25, "C6–C8": 1.41, "Ru1–C10": 2.25, "C2–C10": 1.41, "C8–C10": 1.45, "Ru1–C12": 2.3, "Ru1–C14": 2.17, "C12–C14": 1.42, "Ru1–C16": 2.17, "C14–C16": 1.44, "Ru1–C18": 2.3, "C16–C18": 1.42, "C12–C20": 1.48, "C18–C20": 1.48, "C20–H21": 1.34}, "bader_charge_e": 0.02, "bader_charges_e": {"Ru1": 0.81, "C2": -0.07, "C4": -0.1, "C6": -0.08, "C8": -0.07, "C10": -0.07, "C12": -0.1, "C14": -0.09, "C16": -0.09, "C18": -0.1, "C20": -0.3, "O22": -0.83}, "work_function_eV": {"the_layer_alone": 6.42, "with_it": 4.58}, "wavenumbers_cm-1": "1298i 33 45 85 86 101 131 144 215 232 262 311 312 364 367 370 406 454 539 550 580 581 585 782 794 801 805 815 816 826 833 867 887 905 905 906 945 969 1007 1014 1014 1041 1045 1052 1062 1096 1107 1148 1239 1258 1338 1341 1349 1381 1382 1391 1426 3117 3127 3129 3141 3143 3144 3149 3156 3163", "to_the_nearest_spectators_Å": ["Ru1–O(l) 2.35", "H13–O(l) 2.40", "H19–O(l) 2.40"], "structure_Å": "Ru1 0.00 0.00 3.50; C2 -0.60 -1.68 4.79; H3 0.08 -2.49 5.07; C4 -0.75 -0.41 5.46; H5 -0.22 -0.10 6.35; C6 -1.77 0.35 4.77; H7 -2.12 1.34 5.03; C8 -2.20 -0.43 3.67; H9 -2.93 -0.12 2.93; C10 -1.48 -1.68 3.68; H11 -1.57 -2.48 2.95; C12 2.23 -0.04 2.95; H13 2.76 -0.94 2.66; C14 1.99 0.32 4.30; H15 2.31 -0.25 5.18; C16 1.27 1.56 4.30; H17 0.94 2.13 5.17; C18 1.09 1.95 2.95; H19 0.57 2.86 2.65; C20 1.93 1.11 2.07; H21 3.08 1.77 1.85; O22 4.23 2.43 1.49; Ru(s) 1.92 1.10 -0.05; Ru(s) 4.66 1.21 -0.08; Ru(s) 3.39 3.41 -0.07; O(l) -0.65 -0.38 1.28; O(l) 3.37 -2.75 1.21; O(l) -0.76 4.26 1.23"}}, "notes": ["Some of the clean face's values are from a cell of another width."], "run_times": ["a search for a fragment's layers with the learned potential PET-MAD (137 atoms): 3,325 s on 16 vCPUs (AMD EPYC).", "anneals by molecular dynamics, and relaxations with a learned potential, and not DFT (116 atoms): 103 s on one shared H100.", "relaxations with a learned potential, and not DFT (116 atoms): 1 s on one shared H100.", "rev-vdW-DF2 relaxation of a slab in our DFT code, 4 runs (116 atoms): 72 to 121 s each on 16 vCPUs (AMD EPYC).", "rev-vdW-DF2 single point on a slab in our DFT code, with a search for lower electronic states, 4 runs (116 to 138 atoms): 48 to 879 s each on 16 vCPUs (AMD EPYC).", "a search for a fragment's poses with the learned potential PET-MAD (121 atoms): 428 s on 16 vCPUs (AMD EPYC).", "a search for a step's saddles with the learned potential PET-MAD, 3 runs (122 to 138 atoms): 478 to 2,169 s each on 16 vCPUs (AMD EPYC, Intel Xeon).", "a search for a fragment's poses among spectators with the learned potential PET-MAD (137 atoms): 262 s on 16 vCPUs (AMD EPYC).", "rev-vdW-DF2 search for a saddle and its ends in our DFT code, with the learned potential PET-MAD choosing the steps (138 atoms): 1,677 s on 16 vCPUs (AMD EPYC).", "r²SCAN+rVV10 single point on a slab in our DFT code, with a search for lower electronic states, 2 runs (116 to 138 atoms): 282 to 457 s each on 16 vCPUs (AMD EPYC).", "optB88-vdW single point on a slab in our DFT code, with a search for lower electronic states, 2 runs (116 to 138 atoms): 92 to 114 s each on 16 vCPUs (AMD EPYC).", "RPBE single point on a slab in our DFT code, with a search for lower electronic states, 2 runs (116 to 138 atoms): 85 to 92 s each on 16 vCPUs (AMD EPYC).", "rev-vdW-DF2 force constants of an adsorbate by finite differences in our DFT code, 4 runs (138 atoms): 1,063 to 1,417 s each on 16 vCPUs (AMD EPYC)."]}